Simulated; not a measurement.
{"formula": "RbCeON", "space_group": "R3m", "property": "refractive index and optical absorption", "method": {"name": "r²SCAN by independent particles, moved to HSE06's gap, without excitons, local fields, phonons or spin–orbit coupling", "program": "dft", "known_error": "In our tests on 54 crystals with direct gaps over 1.2 eV, it missed the refractive index measured below the gap by 3% on average, while Abbe numbers were about a quarter too high, and absorption near the edge was often only half the measured."}, "notes": ["r²SCAN misplaces the f levels of Ce, so the transitions from or to them are unreliable.", "The onsets share the error of HSE06's gap. In our three tests on gaps that end in an empty f level, HSE06 without spin–orbit coupling lay 0 to 1.1 eV above the measured optical gap.", "Coordinates of k are in the reciprocal axes of the conventional cell.", "The remaining notes are on the crystal's structure and ground state.", "The gap in r²SCAN is typically 20 to 30% too narrow, by our tests."], "caution": "Some of these results are doubtful; see the notes after them.", "values": {"refractive_index_at_long_wavelengths": 2.24, "electronic_permittivity": 5.01, "refractive_index_at_589_nm": 2.39, "refractive_index_at_589_nm_by_polarisation": {"across c": 2.51, "along c": 2.12}, "birefringence_at_long_wavelengths": 0.299, "birefringence_at_589_nm": 0.392, "abbe_number": 8.9, "onset_of_direct_absorption_at_1_per_μm_eV": 3.21, "onset_above_band_gap_eV": 0.04, "onset_of_direct_absorption_at_10_per_μm_eV": 3.25, "direct_absorption_at_589_nm_per_μm": 0, "efficiency_of_an_ideal_solar_cell_0.5_μm_thick_by_direct_absorption_percent": 2.7}, "structure": {"cell": {"a": 3.604, "c": 20.038}, "sites": [["Rb", "3a", 0, 0, 0], ["Ce", "3a", 0, 0, 0.1701], ["O", "3a", 0, 0, 0.7773], ["N", "3a", 0, 0, 0.5547]], "relaxed_in": "r²SCAN", "starting_structure": "a calculated one from the Alexandria database"}, "ground_state": {"method": "r²SCAN", "program": "dft", "energy_above_hull_meV_per_atom": 14, "magnetic_order": "none"}, "notes_on_the_results": {"notes": ["Every transition is moved up by 1.20 eV, which makes the least direct gap 3.21 eV, as in HSE06. The band gap in HSE06 is 3.17 eV, and without phonons nothing is absorbed between the two.", "The transition across r²SCAN's least direct gap, at a point near k = (0.05, 0.47, 1), is weak: its Kane energy 2|p|²/m is 0.09 eV, as a mean over polarisations (0.11 across c and 0.06 along c). That is summed over the 2 transitions within about 0.03 eV of the lowest. No transition at that point up to 3.0 eV higher has a mean Kane energy of 1 eV. But absorption is strong just above that gap, so the transition across the least direct gap doesn't describe the edge.", "Up to 10 eV, the mean ε₂, smoothed by 0.1 eV, has 7 peaks, of which the lowest in energy and the most prominent are 6.3 at 3.5 eV, 4.8 at 4.3 eV, 5.1 at 6.9 eV and 4.3 at 9.0 eV.", "Sunlight (AM1.5G) offers 1.1 mA/cm² above the band gap of 3.17 eV, of which a film 500 nm thick on a mirror, with no reflection at its front, absorbs 1.0. With only the radiative loss of a perfect absorber with that gap, a film's efficiency would be 2.7%.", "Spin–orbit coupling, which is left out, narrows the least direct gap by 0.15 eV, and may move the onsets by as much."]}, "run_times": {"this_property": ["HSE06 single point with band energies (4 atoms, 196 k-points, bands at 3 k-points): 35 s on 16 vCPUs (Intel Xeon).", "r²SCAN single point with independent-particle optics (4 atoms, 256 k-points, 44 bands, k·p interpolation between the k-points): 31 s on 4 vCPUs (Intel Xeon).", "r²SCAN single point with independent-particle optics (4 atoms, 256 k-points, 1 k-point for the optics, 20 empty bands): 13 s on 4 vCPUs (Intel Xeon).", "Together these used 12 vCPU-minutes."]}}